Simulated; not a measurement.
{"formula": "Ta6FeGa2", "space_group": "P-62m", "property": "magnetic ordering temperature, exchange couplings and magnons", "method": {"name": "r²SCAN linear response, with a classical Monte Carlo", "program": "The DFT code and UppASD 6.0.2"}, "notes": ["The spins are turned slightly, with all the electrons free to relax, and the energy is mapped on E = −Σ J e·e over pairs of unit vectors, so a positive J favours parallel spins.", "The Curie–Weiss temperature is much rougher than an ordering temperature, and can have the wrong sign where couplings compete.", "A coupling's neighbours are the number of such pairs that an atom of its first site has, on average.", "The values leave out spin–orbit coupling.", "The remaining notes are on the crystal's structure and ground state.", "r²SCAN puts the magnetic metals Cr, Fe and Co too low in energy beside many of their compounds, so one that has been made can seem unstable, most of all where that element is among its competing phases."], "caution": "Some of these results are doubtful; see the notes after them.", "structure": {"cell": {"a": 7.205, "c": 3.293}, "sites": [["Ta", "3f", 0.407, 0, 0], ["Ta", "3g", 0.7466, 0, 0.5], ["Fe", "1a", 0, 0, 0], ["Ga", "2d", "1/3", "2/3", 0.5]], "relaxed_in": "r²SCAN", "starting_structure": "a calculated one from the Open Quantum Materials Database"}, "values": {"curie_temperature_K": 78, "mean_field_temperature_K": 153, "curie_weiss_temperature_K": 153, "model_keeps_the_order": true, "magnon_bandwidth_meV": 382, "mean_spins_with_what_they_induce_μB": {"Fe": 0.36}, "chief_couplings": [{"pair": "Fe–Fe", "distance_Å": 3.29, "neighbours": 2, "J_meV": 15.0}, {"pair": "Fe–Fe", "distance_Å": 6.59, "neighbours": 2, "J_meV": 2.5}, {"pair": "Fe–Fe", "distance_Å": 7.92, "neighbours": 12, "J_meV": 0.24}, {"pair": "Fe–Fe", "distance_Å": 13.17, "neighbours": 2, "J_meV": -1.3}]}, "ground_state": {"method": "r²SCAN", "program": "dft", "energy_above_hull_meV_per_atom": 30, "magnetic_order": "ferromagnetic", "kind_of_order_is_decided_in_this_method": false}, "notes_on_the_results": {"notes": ["In this calculation it is a metal.", "All of one atom's couplings add up to: Fe +39.5 meV. The model fades them out between 12 and 24 Å, and each sum is of the faded ones, though the chief couplings are given whole.", "In the model this order is stable against every small turn, so no spiral, canting or other order lies lower. But the DFT code, with all the couplings that its k-mesh gives and none faded out, warned that the order is unstable. So it is doubtful that the order holds, though the model keeps it.", "Moments this small change their size as they turn, which the model leaves out, so the temperatures may be wrong by a factor of two or more.", "The magnons are from linear spin-wave theory without anisotropy, and the stiffness D of ħω = Dq² is 507 meV Å², the geometric mean of three principal values that run from 290 to 670. That is an exchange stiffness A of 0.49 pJ/m. But the long waves depend too much on distant couplings for that to be given as a value. The higher magnons would be broadened by the electrons' spin flips. The model holds these small moments at a fixed size, so its magnons may be far off.", "The response is on a k-mesh of 735 points, with a smearing of 0.1 eV.", "A metal's distant couplings converge slowly. In our test on 142 metals of up to 16 atoms, by the force theorem, a k-mesh 1.5 times as fine, with the couplings faded out by 36 Å, changed the mean-field temperature by a median 1%. It changed those stiffnesses and magnon speeds that we would give as values by a median 3%, and one in ten by over 14%, and it reversed the order's stability against small turns in 9 of the metals.", "The remaining notes are on the crystal's structure and ground state.", "The magnetic order is undecided, since the lowest states are too close to rank with confidence. DFT often gives a metal weak moments that the real one lacks, so this one's may not be real."]}, "run_times": {"this_property": ["r²SCAN single point (9 atoms, 128 k-points, spin-polarised, light settings): 22 s on 4 vCPUs (AMD EPYC).", "r²SCAN single point with exchange couplings (9 atoms, 735 k-points, spin-polarised): 10 min on 8 vCPUs (Intel Xeon).", "UppASD, classical Heisenberg Monte Carlo temperature scan with the model's ground state and spin waves (1 spin and 193 couplings per cell, supercells of some thousands of spins): 3.4 min on 2 vCPUs (AMD EPYC).", "Together these used 89 vCPU-minutes."]}}